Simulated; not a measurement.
{"formula": "MgPt4Cu3", "space_group": "Pmma", "property": "plasma frequency and Fermi velocity", "method": {"name": "r²SCAN", "program": "The DFT code and BoltzTraP2 26.3.1", "known_error": "In our tests on 28 metals, its plasma frequencies missed the measured ones by 13% in the median and were mostly too high, most of all in the magnets Fe and FeSn, at 1.7 and 2.6 times the measured."}, "notes": ["BoltzTraP2 interpolated the bands from 416 irreducible k-points. The sums over the Fermi surface are at 300 K, without spin–orbit coupling. The plasma frequency is Drude's, unscreened. All electrons are taken to have one mean free path λ, which isn't calculated. Correlations that make electrons heavier are left out."], "structure": {"cell": {"a": 8.734, "b": 5.701, "c": 4.466}, "sites": [["Mg", "2a", 0, 0, 0], ["Pt", "4h", 0, 0.2534, 0.5], ["Pt", "4k", 0.25, 0.2568, 0.1035], ["Cu", "2b", 0, 0.5, 0], ["Cu", "2e", 0.25, 0, 0.5963], ["Cu", "2f", 0.25, 0.5, 0.6105]], "relaxed_in": "r²SCAN", "starting_structure": "a calculated one from the Alexandria database"}, "values": {"plasma_frequency_eV": 4.82, "rms_fermi_velocity_1e5_m_per_s": 5.53, "resistivity_times_mean_free_path_1e-16_ohm_m2": 12.9, "lowest_plasma_frequency_eV": 4.54, "highest_plasma_frequency_eV": 5.06, "resistivity_times_mean_free_path_along_best_axis_1e-16_ohm_m2": 10.5, "resistivity_times_mean_free_path_along_worst_axis_1e-16_ohm_m2": 14.7}, "ground_state": {"method": "r²SCAN", "program": "dft", "energy_above_hull_meV_per_atom": 56, "magnetic_order": "none"}, "notes_on_the_results": {"notes": ["The plasma frequency is 5.06 eV along b, 4.84 along c and 4.54 along a, with a root mean square of 4.82. On their own k-mesh, these sums have 0.40 states per eV and atom at the Fermi level.", "The resistivity times λ is 10.5 × 10⁻¹⁶ Ω m² along b, 14.3 along a and 14.7 along c, with a harmonic mean of 12.9."]}, "run_times": {"this_property": ["r²SCAN single point with band energies, 5 runs (16 atoms, 210 k-points): from 17 s (bands at 69 k-points) to 81 s (bands at 320 k-points) on 16 vCPUs (Intel Xeon), summing to 4.6 min.", "BoltzTraP2, band interpolation and Boltzmann transport, 3 runs (16 atoms, 14 bands): from 10 s (175 irreducible k-points) to 14 s (69 irreducible k-points) on 4 vCPUs (AMD EPYC), summing to 37 s.", "Together these used 77 vCPU-minutes."]}}